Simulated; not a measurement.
{"title": "Ga in place of Si, by its depth in Br-covered Si(001)-2×1", "sort": "surface segregation", "process": "epitaxy on Si from the vapour, or its doping, pretreatment or contamination", "equation": "Ga (deep) + Si (shallow) → Ga (shallow) + Si (deep)", "surface": "Br-covered Si(001)-2×1: rows of dimers, eight to a cell. Each dangling bond bears Br.", "series": [{"series": "surface segregation, as the cover changes (dopant: Ga; crystal: Si; face: (001)-2×1)", "what_changes": "the cover", "here": "Br"}, {"series": "surface segregation, as the dopant changes (crystal: Si; face: (001)-2×1; cover: Br)", "what_changes": "the dopant", "here": "Ga"}], "method": {"slab": "The slab has 14 atomic layers, and was built at the bulk's r²SCAN+rVV10 lattice constants. Its lowest two layers are held, as is the underside's ending of H. The top's reconstruction and cover were chosen, and weren't tested against others. The dopant was relaxed from the lattice's sites. No other form, such as an interstitial, was searched for. For this record DFT relaxed all but the 64 held atoms of the slab's 272 (GaSi₂₂₃H₃₂Br₁₆), in a periodic cell of 15.37 by 15.37 Å at 90° (2.36 nm²) that is 32.5 Å high.", "dft": "Plane-wave PAW DFT in our DFT code, with a cutoff of 510 eV (around which the plane waves fade out), the single k-point (0.25, 0.25), Gaussian smearing of 0.02 eV and a dipole correction. Each gas is one molecule in a box, at the same cutoff. Structures were converged on r²SCAN+rVV10's own forces, to 0.03 eV/Å unless a doubt says otherwise, by our optimiser, in which a learned potential only chooses the next point. Each energy is then a single point with a search for lower electronic states, magnetic ones included. The values in HSE06-D3(BJ), rev-vdW-DF2, RPBE and ωB97M-V are such single points on r²SCAN+rVV10's structures, and not those methods' own minima or saddles. RPBE has no dispersion term, so can put a state that dispersion binds, as it does a large adsorbed molecule, far too high.", "search": "Each slab was relaxed by DFT from the built lattice, with no search for rebuilt forms, so a lower form may exist."}, "known_errors": ["This sort of step missed our check against measurements. Against 6 measured segregation enthalpies on Si(001) and Ge(001), r²SCAN+rVV10 was off by 0.29 eV on average (53% of their mean size), and too low in 4. On the same structures the error was 0.30 eV (53%) in HSE06-D3(BJ), 0.26 eV (47%) in rev-vdW-DF2, 0.28 eV (51%) in RPBE. Of 9 differences over 0.3 eV between those cases, r²SCAN+rVV10 had the right sign in 8, and was off by 0.39 eV (72%) on average. The references are all one laboratory's, from growth that may not have reached equilibrium, and no compound was checked.", "On our structures, mostly of non-metals, VASP's single points repeated 133 of r²SCAN+rVV10's barriers to 0.008 eV on average (1% of their mean size), and 159 reaction energies to 0.012 eV (1%). A finer k-mesh moved such values by under 0.01 eV on average (under 1%), and by 0.17 eV at most.", "Segregation energies can depend more on the k-mesh than that average, where the dopant gives a carrier. A dopant can also give its carrier to the surface's own states, and its energy then needn't have levelled off by the deep reference's layer.", "Energies are electronic ones, extrapolated to no smearing, with no zero-point, thermal or entropy terms and no spin–orbit coupling. They hold for this slab and coverage, and the slab's size wasn't varied for this case."], "values": [{"quantity": "segregation energy to the top atomic layer", "definition": "The neutral slab's energy with the Ga atom there, less that with it in the ninth atomic layer, so it's negative where the shallower site is favoured. There is one Ga atom to 236 Å² of the face, so neither state is the dilute bulk's. In a covered site the Ga atom starts bonded to that site's Br.", "eV": {"r²SCAN+rVV10": -0.21, "HSE06-D3(BJ)": -0.24, "rev-vdW-DF2": -0.24, "RPBE": -0.32}, "agreement": "The slab's 3 methods with dispersion agree on the sign, and span 0.03 eV, or 14% of r²SCAN+rVV10's value. RPBE, without dispersion, has the same sign as r²SCAN+rVV10."}, {"quantity": "segregation energy to the second atomic layer", "definition": "As for the value before, at this site.", "eV": {"r²SCAN+rVV10": 0.0, "HSE06-D3(BJ)": -0.01, "rev-vdW-DF2": -0.04, "RPBE": -0.09}, "agreement": "The slab's 3 methods with dispersion span 0.04 eV."}, {"quantity": "segregation energy to the third atomic layer (between the dimer rows)", "definition": "As for the value before, at this site.", "eV": {"r²SCAN+rVV10": -0.14, "HSE06-D3(BJ)": -0.13, "rev-vdW-DF2": -0.16, "RPBE": -0.21}, "agreement": "The slab's 3 methods with dispersion agree on the sign, and span 0.03 eV, or 21% of r²SCAN+rVV10's value. RPBE, without dispersion, has the same sign as r²SCAN+rVV10."}, {"quantity": "segregation energy to the third atomic layer (under a dimer row)", "definition": "As for the value before, at this site.", "eV": {"r²SCAN+rVV10": 0.11, "HSE06-D3(BJ)": 0.15, "rev-vdW-DF2": 0.09, "RPBE": 0.06}, "agreement": "The slab's 3 methods with dispersion agree on the sign, and span 0.06 eV, or 55% of r²SCAN+rVV10's value. RPBE, without dispersion, has the same sign as r²SCAN+rVV10."}, {"quantity": "segregation energy to the fourth atomic layer (between the dimer rows)", "definition": "As for the value before, at this site.", "eV": {"r²SCAN+rVV10": -0.1, "HSE06-D3(BJ)": -0.09, "rev-vdW-DF2": -0.11, "RPBE": -0.13}, "agreement": "The slab's 3 methods with dispersion agree on the sign, and span 0.02 eV. RPBE, without dispersion, has the same sign as r²SCAN+rVV10."}, {"quantity": "segregation energy to the fourth atomic layer (under a dimer row)", "definition": "As for the value before, at this site.", "eV": {"r²SCAN+rVV10": 0.09, "HSE06-D3(BJ)": 0.09, "rev-vdW-DF2": 0.08, "RPBE": 0.07}, "agreement": "The slab's 3 methods with dispersion agree on the sign, and span 0.01 eV. RPBE, without dispersion, has the same sign as r²SCAN+rVV10."}, {"quantity": "segregation energy to the sixth atomic layer", "definition": "As for the value before, at this site.", "eV": {"r²SCAN+rVV10": -0.02, "HSE06-D3(BJ)": -0.02, "rev-vdW-DF2": -0.02, "RPBE": -0.02}, "agreement": "The slab's 3 methods with dispersion agree on the sign, and span 0.00 eV."}, {"quantity": "segregation energy to the top atomic layer, with that site's Br gone to the gas as ½ Br₂", "definition": "The energy of the slab with a bare Ga atom in its top layer and of half a Br₂ molecule, less that of the wholly covered slab with the Ga atom in the ninth atomic layer.", "eV": {"r²SCAN+rVV10": 1.14, "HSE06-D3(BJ)": 0.96, "rev-vdW-DF2": 1.02, "RPBE": 0.49}, "agreement": "The slab's 3 methods with dispersion agree on the sign, and span 0.18 eV, or 16% of r²SCAN+rVV10's value. RPBE, without dispersion, has the same sign as r²SCAN+rVV10."}], "notes": ["HSE06-D3(BJ)'s values are less sure, since the program warned of the state “Ga in the top atomic layer”, the state “Ga in the second atomic layer”, the state “Ga in the third atomic layer (between the dimer rows)”, the state “Ga in the third atomic layer (under a dimer row)”, the state “Ga in the fourth atomic layer (between the dimer rows)”, the state “Ga in the fourth atomic layer (under a dimer row)”, the state “Ga in the sixth atomic layer” and the state “Ga in the ninth atomic layer” (gap may close)."], "states": {"about": "All of these are r²SCAN+rVV10's, unless a key names another method. An atom's number is its place in the cell, and a bonded neighbour is any atom within about 1.3 times the sum of the covalent radii, which at a saddle can be a mere contact. Bader's charges are left out where their basins were doubtful, and on a slab with covalent bonds between like atoms, where their signs can mislead. Löwdin's are on another scale, and are too positive by the electrons that their orbitals miss, as their mean shows. Atoms' moments are Hirshfeld's. A slab's gap and edges are those of the whole thin slab at its k-points, surface states and underside included, so they aren't the material's own. Those points omit Γ, so they can overstate even the slab's gap, and serve only to compare states. Where a molecule has no bound empty level, its LUMO is a state of its box. The dipole is the whole cell's, and is positive where its positive end is on top.", "each": [{"state": "Ga in the top atomic layer", "formula": "GaSi₂₂₃H₃₂Br₁₆", "forms_relaxed_by_dft": 1, "bonded_neighbours_Å": {"Ga11": "Br271 2.31, Si12 2.44, Si23 2.47, Si27 2.48"}, "loewdin_charges_e": {"Ga11": 0.03, "mean of all atoms": 0.04}, "moments_muB": {"cell": 1.0, "Si27": 0.12, "Si23": 0.11}, "gap_eV": {"r²SCAN+rVV10": 0.15, "HSE06-D3(BJ)": 0.37}, "band_edges_from_the_vacuum_eV": {"r²SCAN+rVV10": {"highest_filled": -5.93, "lowest_empty": -5.78}, "HSE06-D3(BJ)": {"highest_filled": -6.22, "lowest_empty": -5.84}}, "dipole_e_Å": -1.07, "positions_Å": "Ga11 8.47 7.68 24.69; Si12 10.91 7.69 24.56; Si23 7.76 5.79 23.28; Si27 7.77 9.59 23.28; Br271 7.74 7.70 26.88"}, {"state": "Ga in the second atomic layer", "formula": "GaSi₂₂₃H₃₂Br₁₆", "forms_relaxed_by_dft": 1, "bonded_neighbours_Å": {"Ga23": "Si38 2.37, Si39 2.41, Si11 2.42, Si7 2.43"}, "loewdin_charges_e": {"Ga23": -0.23, "mean of all atoms": 0.04}, "moments_muB": {"cell": 1.0}, "gap_eV": {"r²SCAN+rVV10": 0.11, "HSE06-D3(BJ)": 0.29}, "band_edges_from_the_vacuum_eV": {"r²SCAN+rVV10": {"highest_filled": -5.83, "lowest_empty": -5.72}, "HSE06-D3(BJ)": {"highest_filled": -6.08, "lowest_empty": -5.79}}, "dipole_e_Å": -0.93, "positions_Å": "Si7 8.47 3.84 24.58; Si11 8.45 7.70 24.60; Ga23 7.73 5.78 23.31; Si38 5.74 5.77 22.04; Si39 9.61 5.76 21.80"}, {"state": "Ga in the third atomic layer (between the dimer rows)", "formula": "GaSi₂₂₃H₃₂Br₁₆", "forms_relaxed_by_dft": 1, "bonded_neighbours_Å": {"Ga38": "Si22 2.38, Si23 2.38, Si58 2.43, Si54 2.43"}, "loewdin_charges_e": {"Ga38": -0.22, "mean of all atoms": 0.04}, "moments_muB": {"cell": 0.96}, "gap_eV": {"r²SCAN+rVV10": 0.06, "HSE06-D3(BJ)": 0.18}, "band_edges_from_the_vacuum_eV": {"HSE06-D3(BJ)": {"highest_filled": -6.17, "lowest_empty": -5.99}}, "dipole_e_Å": -1.06, "positions_Å": "Si22 3.73 5.77 23.32; Si23 7.81 5.76 23.32; Ga38 5.77 5.77 22.10; Si54 5.77 3.84 20.62; Si58 5.76 7.69 20.62"}, {"state": "Ga in the third atomic layer (under a dimer row)", "formula": "GaSi₂₂₃H₃₂Br₁₆", "forms_relaxed_by_dft": 1, "bonded_neighbours_Å": {"Ga39": "Si55 2.38, Si24 2.39, Si23 2.39, Si59 2.39"}, "loewdin_charges_e": {"Ga39": -0.24, "mean of all atoms": 0.04}, "moments_muB": {"cell": 0.97}, "gap_eV": {"r²SCAN+rVV10": 0.06, "HSE06-D3(BJ)": 0.2}, "band_edges_from_the_vacuum_eV": {"HSE06-D3(BJ)": {"highest_filled": -6.2, "lowest_empty": -6.0}}, "dipole_e_Å": -1.12, "positions_Å": "Si23 7.75 5.77 23.32; Si24 11.47 5.77 23.32; Ga39 9.61 5.76 21.83; Si55 9.61 3.84 20.43; Si59 9.61 7.70 20.43"}, {"state": "Ga in the fourth atomic layer (between the dimer rows)", "formula": "GaSi₂₂₃H₃₂Br₁₆", "forms_relaxed_by_dft": 1, "bonded_neighbours_Å": {"Ga58": "Si75 2.39, Si74 2.39, Si42 2.41, Si38 2.41"}, "loewdin_charges_e": {"Ga58": -0.23, "mean of all atoms": 0.04}, "gap_eV": {"r²SCAN+rVV10": 0.02, "HSE06-D3(BJ)": 0.12}, "band_edges_from_the_vacuum_eV": {"HSE06-D3(BJ)": {"highest_filled": -6.12, "lowest_empty": -6.01}}, "dipole_e_Å": -1.05, "positions_Å": "Si38 5.77 5.74 22.07; Si42 5.76 9.63 22.07; Ga58 5.77 7.69 20.65; Si74 3.87 7.69 19.19; Si75 7.66 7.69 19.19"}, {"state": "Ga in the fourth atomic layer (under a dimer row)", "formula": "GaSi₂₂₃H₃₂Br₁₆", "forms_relaxed_by_dft": 1, "bonded_neighbours_Å": {"Ga59": "Si76 2.36, Si75 2.36, Si39 2.38, Si43 2.38"}, "loewdin_charges_e": {"Ga59": -0.25, "mean of all atoms": 0.04}, "moments_muB": {"cell": 0.86}, "gap_eV": {"r²SCAN+rVV10": 0.04, "HSE06-D3(BJ)": 0.17}, "band_edges_from_the_vacuum_eV": {"HSE06-D3(BJ)": {"highest_filled": -6.12, "lowest_empty": -5.95}}, "dipole_e_Å": -1.05, "positions_Å": "Si39 9.61 5.73 21.80; Si43 9.61 9.64 21.80; Ga59 9.61 7.69 20.45; Si75 7.61 7.69 19.20; Si76 11.61 7.69 19.20"}, {"state": "Ga in the sixth atomic layer", "formula": "GaSi₂₂₃H₃₂Br₁₆", "forms_relaxed_by_dft": 1, "bonded_neighbours_Å": {"Ga87": "Si71 2.38, Si103 2.38, Si102 2.38, Si75 2.39"}, "loewdin_charges_e": {"Ga87": -0.24, "mean of all atoms": 0.04}, "moments_muB": {"cell": 0.78}, "gap_eV": {"r²SCAN+rVV10": 0.04, "HSE06-D3(BJ)": 0.15}, "band_edges_from_the_vacuum_eV": {"HSE06-D3(BJ)": {"highest_filled": -6.08, "lowest_empty": -5.93}}, "dipole_e_Å": -0.96, "positions_Å": "Si71 7.62 3.81 19.21; Si75 7.62 7.71 19.20; Ga87 7.66 5.75 17.84; Si102 5.73 5.77 16.44; Si103 9.62 5.77 16.50"}, {"state": "Ga in the ninth atomic layer", "formula": "GaSi₂₂₃H₃₂Br₁₆", "forms_relaxed_by_dft": 1, "bonded_neighbours_Å": {"Ga139": "Si122 2.37, Si123 2.38, Si155 2.38, Si151 2.38"}, "loewdin_charges_e": {"Ga139": -0.25, "mean of all atoms": 0.04}, "gap_eV": {"r²SCAN+rVV10": 0.0, "HSE06-D3(BJ)": 0.12}, "band_edges_from_the_vacuum_eV": {"HSE06-D3(BJ)": {"highest_filled": -6.03, "lowest_empty": -5.91}}, "dipole_e_Å": -0.8, "positions_Å": "Si122 5.74 7.69 15.11; Si123 9.63 7.68 15.15; Ga139 7.70 7.69 13.77; Si151 7.69 5.75 12.39; Si155 7.69 9.63 12.39"}, {"state": "Ga in the top atomic layer, without that site's Br", "formula": "GaSi₂₂₃H₃₂Br₁₅", "forms_relaxed_by_dft": 1, "bonded_neighbours_Å": {"Ga11": "Si23 2.36, Si27 2.36, Si12 2.43"}, "loewdin_charges_e": {"Ga11": 0.1, "mean of all atoms": 0.04}, "gap_eV": {"r²SCAN+rVV10": 1.27, "HSE06-D3(BJ)": 1.69}, "band_edges_from_the_vacuum_eV": {"r²SCAN+rVV10": {"highest_filled": -5.79, "lowest_empty": -4.52}, "HSE06-D3(BJ)": {"highest_filled": -6.08, "lowest_empty": -4.38}}, "dipole_e_Å": -0.83, "positions_Å": "Ga11 8.51 7.69 24.25; Si12 10.92 7.69 24.56; Si23 7.73 5.69 23.28; Si27 7.73 9.69 23.28"}, {"state": "Br₂ in the gas", "formula": "Br₂", "bonded_neighbours_Å": {"Br1": "Br2 2.29"}, "loewdin_charges_e": {"Br1": 0.03, "mean of all atoms": 0.03}, "homo_lumo_gap_eV": {"r²SCAN+rVV10": 2.65, "HSE06-D3(BJ)": 3.71}}]}, "run_times": ["a run of our DFT code that needed more memory, 10 runs (271 to 272 atoms): 318 to 3,477 s each on 16 vCPUs (AMD EPYC, Intel Xeon).", "r²SCAN+rVV10 relaxation in our DFT code, with the learned potential PET-MAD choosing the steps, 8 runs (272 atoms): 502 to 1,276 s each on 32 vCPUs (AMD EPYC, Intel Xeon).", "r²SCAN+rVV10 single point in our DFT code, with a search for lower electronic states, 9 runs (271 to 272 atoms): 526 to 1,721 s each on 16 vCPUs (AMD EPYC, Intel Xeon, Intel Xeon 6975P-C).", "r²SCAN+rVV10 relaxation in our DFT code, with the learned potential PET-MAD choosing the steps (271 atoms): 180 s on 16 vCPUs (AMD EPYC).", "r²SCAN+rVV10 relaxation of a molecule in our DFT code, with the learned potential PET-MAD choosing the steps (2 atoms): 43 s on 8 vCPUs (Intel Xeon).", "r²SCAN+rVV10 single point of a molecule in our DFT code, with a search for lower electronic states (2 atoms): 18 s on 8 vCPUs (AMD EPYC).", "rev-vdW-DF2 single point in our DFT code, with a search for lower electronic states, 9 runs (271 to 272 atoms): 214 to 1,043 s each on 16 vCPUs (AMD EPYC, AMD EPYC 9755, Intel Xeon).", "RPBE single point in our DFT code, with a search for lower electronic states, 9 runs (271 to 272 atoms): 185 to 961 s each on 16 vCPUs (AMD EPYC, AMD EPYC 9755, Intel Xeon).", "HSE06-D3(BJ) single point in our DFT code, with a search for lower electronic states, 8 runs (272 atoms): 785 to 1,824 s each on 32 vCPUs (AMD EPYC, Intel Xeon).", "HSE06-D3(BJ) single point in our DFT code, with a search for lower electronic states (271 atoms): 41 s on one H100.", "ωB97M-V single point in our DFT code, with a search for lower electronic states (271 atoms): 160 s on one H100.", "rev-vdW-DF2 single point of a molecule in our DFT code, with a search for lower electronic states (2 atoms): 70 s on 8 vCPUs (Intel Xeon).", "RPBE single point of a molecule in our DFT code, with a search for lower electronic states (2 atoms): 7 s on 8 vCPUs (AMD EPYC).", "HSE06-D3(BJ) single point of a molecule in our DFT code, with a search for lower electronic states (2 atoms): 77 s on 8 vCPUs (Intel Xeon).", "ωB97M-V single point of a molecule in our DFT code, with a search for lower electronic states (2 atoms): 26 s on 8 vCPUs (AMD EPYC)."]}